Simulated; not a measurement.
{"material": "perovskite SrZrO₃ with 1 Nb for Zr and 1 N for O in 8 formula units, in the lowest arrangement found, stress-free", "wanted": "its permittivity, soft modes and gap, as a capacitor's dielectric", "series": ["perovskite SrMO₃ with 1 Nb for M and 1 N for O in 8 formula units, in the lowest arrangement found, stress-free: M changes", "perovskite AZrO₃ with 1 Nb for Zr and 1 N for O in 8 formula units, in the lowest arrangement found, stress-free: A changes", "perovskite SrZrO₃ with 1 M for Zr and 1 N for O in 8 formula units, in the lowest arrangement found, stress-free: M changes"], "method": "Plane-wave PAW DFT in VASP 6.6.1 (a patched build, r10), at 0 K and without spin, in a neutral periodic cell, Sr₈Zr₇NbO₂₃N. It has a cutoff of 600 eV, mostly the GW potentials, a correction for Pulay stress, and 8 k-points, moved a quarter of a step off Γ. The learned potential PET-MAD relaxed all 3 distinct arrangements of the added and missing atoms. It then searched for distortions from 40 shaken starts, and PBEsol relaxed its lowest 3 minima and went on from the lowest. Each functional relaxed the atoms and the lattice itself, and went on downhill wherever a vibration at Γ was unstable, alone or with a strain, whose stiffness was taken from the learned potential. So only distortions with this cell's period were tried. Force constants are by central differences: along all 117 directions in PBEsol, and along the soft and polar ones (23 in r²SCAN+rVV10 and 27 in the LDA) in the others, with PBEsol's between the rest. Optical permittivities and Born charges are by perturbation theory, which VASP doesn't have for meta-GGAs. So each permittivity that is labelled r²SCAN+rVV10 has that functional's structure and forces, but PBEsol's optical part and Born charges on that structure. For fields of 1 MV/cm, the atoms are relaxed at fixed strain under the field's forces on their zero-field Born charges, with the symmetry that the field leaves. Gaps are on a finer mesh through Γ. A hybrid's is for the r²SCAN+rVV10 structure, as PBEsol's gap there plus the hybrid's change from it on a coarse mesh. The dielectric-dependent hybrid is PBE0 with its share of exact exchange set to 1 over PBEsol's mean optical permittivity there.", "definitions": "Permittivities are relative and at fixed strain, for one domain with classical ions at 0 K, and have no part from moving walls, hopping defects or carriers. a, b and c are the conventional axes of the ideal perovskite structure, as this cell deforms them. Where it shears them, values along a, b and c are along the three perpendicular directions that lie nearest to them. A mean is a third of the trace. A numerical range is for every force constant being 0.1 eV/Å² stiffer or softer, and a permittivity is given as over a value where a direction that carries a dipole is too flat to resolve. The permittivity between two fields is the change in electric displacement over the change in field, each applied to the relaxed cell. An axis's soft mode is the lowest transverse vibration that gives at least a tenth of the ions' permittivity along it, or else the one that gives most. Where several give about a tenth, a slight change in the forces can change which that is. A negative frequency is an imaginary one. A polar distortion is one that allows a polarisation which the ions on their ideal sites wouldn't, and may be only a dopant's off-centring. Shifts are from the nearest ideal sites, less the anions' mean shift. Their polarisation has no part from the electrons, and includes that of the atoms that move around a dopant or vacancy, which isn't ferroelectricity. Space groups hold within 0.012 Å, and coordinations are Hoppe's effective ones. A cell's framework is the bonds of the cations on Zr's sites, up to 1.3 times each one's mean length. The cell counts as its phase while it keeps most of the ideal framework's bonds, gains few others, and keeps roughly its shape, so it may be tilted, distorted, or rebuilt around a dopant.", "known_errors": ["Against measurements, where the first method is judged by marks that were set beforehand. In these checks alone, a cell with any polar distortion counts as having a 1/ε of 0, since none of the measured crystals is ferroelectric.", "1/ε of zirconates, hafnates, scandates and like perovskites at room temperature, in r²SCAN+rVV10, PBEsol and the LDA: 22 values are off by a mean 10%, 13% and 11%, or with signs −2.5%, −8% and −2.3% (mark 20%). That passes.", "1/ε between undoped oxides or their axes, in r²SCAN+rVV10, PBEsol and the LDA: 20 changes are off by 23%, 24% and 26% of their mean size (mark 50%); the sign is right in 20, 20 and 20 of 20 (mark 80%). That passes. Scored again afterwards, with each polar cell's own permittivity: 20 changes are off by 24%, 26% and 26% of their mean size; the sign is right in 20, 19 and 20 of 20.", "1/ε with doping or alloying, in rutile, perovskites and MgO, where Al in rutile has only a sign, in r²SCAN+rVV10, PBEsol and the LDA: 7 changes are off by 132%, 122% and 136% of their mean size (mark 50%); the sign is right in 8, 5 and 7 of 10 (mark 80%). That misses. Scored again afterwards, with each polar cell's own permittivity: 7 changes are off by 62%, 72% and 63% of their mean size; the sign is right in 8, 6 and 7 of 10.", "The permittivity in a field has no check against measurements for such oxides.", "Undoped oxides' soft modes at room temperature, in r²SCAN+rVV10, PBEsol and the LDA: 11 values are off by a mean 17%, 27% and 15%, or with signs −14%, −27% and −9% (mark 15%). That misses.", "Undoped oxides' lattice constants at room temperature, in r²SCAN+rVV10, PBEsol and the LDA: 12 values are off by a mean 0.2%, 0.3% and 1.2%, or with signs −0.2%, −0.3% and −1.2% (mark 0.5%). That passes.", "Undoped oxides' optical permittivity, which for the first method is PBEsol's on its structure, in r²SCAN+rVV10, PBEsol and the LDA: 7 values are off by a mean 15%, 16% and 15%, or with signs 15%, 16% and 15% (mark 10%). That misses.", "Undoped oxides' gaps, mostly optical ones, in HSE06, the dielectric-dependent hybrid, r²SCAN+rVV10, PBEsol and the LDA: 18 values are off by a mean 8%, 6%, 29%, 42% and 40%, or with signs −2.6%, 3.0%, −29%, −42% and −40% (mark 10%); 11 changes are off by 38%, 20%, 38%, 48% and 43% of their mean size (mark 50%); the sign is right in 10, 11, 10, 9 and 10 of 11 (mark 80%). That passes.", "A ferroelectric cell's permittivity is that of one frozen domain. So a dopant or strain that makes it more polar can lower it here, and yet raise it at room temperature, by bringing the Curie point nearer. No such permittivity has a check against measurements.", "A finer k-mesh moved a soft mode's force constant by up to 0.1 eV/Å² in rutile, anatase and SrTiO₃, which is about 3% of a permittivity of 100, and 30% of one of 1,000. Equivalent axes can differ by as much. Four cases were repeated whole on finer meshes, which moved their gaps by under 1%.", "In the first 63 repeats in Quantum ESPRESSO, with other potentials, PBEsol's 1/ε differed by a median 3%. Soft crystals differed more: KTaO₃'s permittivity was about 330 here and 2,500 there, and BaO's 109 and 75.", "A doped cell is one arrangement, and not an average over them. So the arrangement, and the cell's shape, can decide the sign of a change, and of a trend with the share.", "The learned potential slightly favours polar forms. Of the first 135 cells that were searched again from another seed, two ended lower, by 1 and 4 meV per formula unit. "], "doubts": ["Some of these results are doubtful; see the notes after them."], "static_permittivity_along_a_b_c": {"r²SCAN+rVV10": [37.8, 34.7, 40.4], "PBEsol": [41.4, 37.9, 46.0]}, "mean_static_permittivity": {"r²SCAN+rVV10": 37.6, "PBEsol": 41.8}, "principal_static_permittivities": {"r²SCAN+rVV10": [32.8, 38.3, 41.8], "PBEsol": [36.2, 42.1, 47.1]}, "optical_permittivity_along_a_b_c": {"PBEsol on the r²SCAN+rVV10 structure": [4.83, 4.98, 4.81], "PBEsol": [4.84, 4.99, 4.81]}, "along c (the most polarisable axis in PBEsol)": {"static_permittivity's_numerical_range": {"r²SCAN+rVV10": [39.2, 41.8], "PBEsol": [44.3, 47.9]}, "permittivity_between_fields_of_±1_MV_per_cm": {"r²SCAN+rVV10": 40.1, "PBEsol": 45.6}, "polarisation_gained_in_each_field_uC_per_cm2": {"r²SCAN+rVV10": [3.44, 3.47], "PBEsol": [3.96, 3.94]}, "energy_stored_in_each_field_J_per_cm3": {"r²SCAN+rVV10": [1.7, 1.73], "PBEsol": [1.97, 1.95]}}, "soft_mode_along_a_b_c_per_cm": {"r²SCAN+rVV10": [202, 216, 120], "PBEsol": [193, 206, 113]}, "its_share_of_the_ions'_permittivity": {"r²SCAN+rVV10": [0.19, 0.15, 0.17], "PBEsol": [0.14, 0.11, 0.18]}, "the_cell's_lowest_and_highest_optical_vibration_per_cm": {"PBEsol": [69, 875]}, "gap_eV": {"r²SCAN+rVV10": 3.11, "PBEsol": 2.61, "HSE06": 4.2, "dielectric-dependent hybrid": 4.54}, "dielectric-dependent_hybrid's_share_of_exact_exchange": 0.205, "space_group": {"r²SCAN+rVV10": "P1, with a polar distortion", "PBEsol": "P1, with a polar distortion", "LDA": "P1, with a polar distortion"}, "a_b_c_A": {"r²SCAN+rVV10": [4.086, 4.115, 4.079], "PBEsol": [4.075, 4.105, 4.067]}, "angles_deg": {"r²SCAN+rVV10": [90.0, 90.0, 90.3], "PBEsol": [90.0, 90.0, 90.4]}, "volume_per_formula_unit_A3": {"r²SCAN+rVV10": 68.58, "PBEsol": 68.03}, "mean_polar_shift_of_Zr_along_a_b_c_A": {"r²SCAN+rVV10": [0.001, 0.018, 0.003], "PBEsol": [0.003, 0.017, 0.003]}, "polarisation_of_the_ions'_shifts_by_formal_charges_uC_per_cm2": {"r²SCAN+rVV10": 5.0, "PBEsol": 4.7}, "mean_angle_at_the_anions_that_join_octahedra_deg": {"r²SCAN+rVV10": 156.5, "PBEsol": 155.9}, "what_explains_them_in_r²SCAN+rVV10": {"by_element": {"Sr": {"mean_bond_A": 2.682, "shortest_bond_A": 2.482, "coordination": 8.0, "largest_shift_A": 0.21, "mean_PBEsol_born_charge_along_a_b_c_e": [2.52, 2.51, 2.46]}, "Zr": {"mean_bond_A": 2.096, "shortest_bond_A": 2.055, "coordination": 6.0, "largest_shift_A": 0.06, "mean_PBEsol_born_charge_along_a_b_c_e": [6.01, 6.07, 6.03]}, "Nb": {"mean_bond_A": 2.006, "shortest_bond_A": 1.847, "coordination": 5.4, "largest_shift_A": 0.16, "mean_PBEsol_born_charge_along_a_b_c_e": [6.43, 6.57, 6.42]}, "O": {"largest_shift_A": 0.49, "mean_PBEsol_born_charge_along_a_b_c_e": [-2.9, -2.76, -2.89]}, "N": {"largest_shift_A": 0.35, "mean_PBEsol_born_charge_along_a_b_c_e": [-1.93, -5.55, -1.93]}}, "framework's_bonds": {"ideal": 48, "lost": 0, "new": 0}, "valence_edge": {"over_the_mean_potential_at_the_oxygen_cores_eV": 122.18, "elements'_shares": {"O": 0.45, "N": 0.39, "Nb": 0.11}}, "conduction_edge": {"over_the_mean_potential_at_the_oxygen_cores_eV": 125.29, "elements'_shares": {"Nb": 0.51, "Zr": 0.36, "O": 0.08}}}, "changes": {"from": "perovskite SrZrO₃, stress-free", "1000 over the mean static permittivity": {"r²SCAN+rVV10": -2.5, "PBEsol": -2.9, "methods_agree_on_the_sign": "yes"}, "the permittivity between fields of ±1 MV/cm along the most polarisable axis": {"r²SCAN+rVV10": 4.2, "PBEsol": 6.2, "methods_agree_on_the_sign": "yes"}, "the gap, in eV": {"r²SCAN+rVV10": -1.19, "PBEsol": -1.15, "HSE06": -1.15, "dielectric-dependent hybrid": -1.23, "methods_agree_on_the_sign": "yes"}}, "r²SCAN+rVV10_structure": {"cell_A": [[8.171, -0.021, -0.001], [-0.021, 8.231, 0.0], [-0.001, 0.0, 8.158]], "fractional_positions": {"Sr": "0.0158 0.9902 0.0006; 0.9852 0.0108 0.5036; 0.0134 0.4839 0.9959; 0.9944 0.5188 0.5031; 0.5117 0.9849 0.0015; 0.4858 0.0185 0.5003; 0.5164 0.4898 0.9997; 0.4787 0.5128 0.5045", "Zr": "0.2500 0.2506 0.2495; 0.2491 0.2554 0.7491; 0.2500 0.7496 0.2488; 0.7509 0.2514 0.2512; 0.7497 0.2499 0.7500; 0.7503 0.7498 0.2509; 0.7499 0.7490 0.7499", "Nb": "0.2530 0.7673 0.7521", "O": "0.2838 0.2923 0.0000; 0.0004 0.2148 0.2068; 0.2862 0.9989 0.2144; 0.2172 0.2084 0.4987; 0.9992 0.2180 0.7939; 0.2087 0.7210 0.9944; 0.0010 0.7870 0.2880; 0.2136 0.5006 0.2837; 0.2910 0.7707 0.5046; 0.0041 0.7735 0.7135; 0.2179 0.5005 0.7139; 0.7010 0.2217 0.0003; 0.5004 0.2861 0.2933; 0.7151 0.0001 0.2892; 0.8024 0.2781 0.5006; 0.5005 0.2804 0.7057; 0.7188 0.9981 0.7101; 0.7760 0.7961 0.9993; 0.4994 0.7148 0.2126; 0.7860 0.5009 0.2091; 0.7222 0.7027 0.5007; 0.4940 0.7141 0.7851; 0.7789 0.4997 0.7911", "N": "0.2778 0.9887 0.7800"}}, "notes_on_the_results": {"doubts": ["In r²SCAN+rVV10, PBEsol and the LDA the cell is polar, so its permittivity may be a frozen ferroelectric's, and far from that at room temperature."]}, "run_times": ["a search with the learned potential PET-MAD (40 atoms): 244 s on 16 vCPUs (AMD EPYC).", "PBEsol relaxation in VASP, 4 runs (40 atoms): 261 to 418 s each on 32 vCPUs (AMD EPYC).", "PBEsol forces on displaced atoms in VASP, 13 runs (40 atoms): 1,254 to 2,527 s each on 32 vCPUs (AMD EPYC, Intel Xeon).", "r²SCAN+rVV10 relaxation in VASP (40 atoms): 1,479 s on 32 vCPUs (Intel Xeon).", "PBEsol permittivity and Born charges by perturbation theory in VASP, 2 runs (40 atoms): 1,429 to 1,703 s each on 32 vCPUs (Intel Xeon).", "r²SCAN+rVV10 forces on displaced atoms in VASP, 10 runs (40 atoms): 698 to 2,141 s each on 32 vCPUs (AMD EPYC, Intel Xeon).", "r²SCAN+rVV10 relaxation under constant forces in VASP, 2 runs (40 atoms): 1,093 to 1,497 s each on 32 vCPUs (AMD EPYC, Intel Xeon).", "r²SCAN+rVV10 levels on a fine mesh in VASP (40 atoms): 662 s on 32 vCPUs (AMD EPYC).", "PBEsol relaxation under constant forces in VASP, 2 runs (40 atoms): 375 to 379 s each on 32 vCPUs (AMD EPYC).", "PBEsol levels on a fine mesh in VASP, 2 runs (40 atoms): 519 to 564 s each on 32 vCPUs (AMD EPYC).", "LDA relaxation in VASP (40 atoms): 644 s on 32 vCPUs (AMD EPYC).", "LDA forces on displaced atoms in VASP, 6 runs (40 atoms): 245 to 1,812 s each on 32 vCPUs (AMD EPYC, Intel Xeon).", "LDA permittivity and Born charges by perturbation theory in VASP (40 atoms): 1,769 s on 32 vCPUs (AMD EPYC).", "LDA relaxation under constant forces in VASP, 2 runs (40 atoms): 267 to 397 s each on 32 vCPUs (AMD EPYC, Intel Xeon).", "LDA levels on a fine mesh in VASP (40 atoms): 620 s on 32 vCPUs (AMD EPYC).", "HSE06 single point in VASP (40 atoms): 889 s on 32 vCPUs (AMD EPYC).", "dielectric-dependent hybrid single point in VASP (40 atoms): 1,582 s on 32 vCPUs (AMD EPYC)."]}